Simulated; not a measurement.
{"formula": "TiSnO4", "space_group": "Cmmm", "property": "band gap", "method": {"name": "HSE06, without phonons or spin–orbit coupling, but for the values that name the coupling", "program": "dft", "known_error": "In our tests on 25 oxides of early transition metals to which it gave 2 to 4 eV, HSE06 missed the measured gap, mostly an edge of absorption, by 0.4 eV on average, and was usually too wide."}, "notes": ["The change that spin–orbit coupling makes to the gap is from HSE06 made self-consistent with it."], "values": {"band_gap_eV": 3.41, "gap_type": "direct", "valence_top_at": "Γ", "conduction_bottom_at": "Γ", "least_direct_gap_eV": 3.41, "band_gap_with_spin_orbit_eV": 3.41, "least_direct_gap_with_spin_orbit_eV": 3.41}, "structure": {"cell": {"a": 6.619, "b": 6.643, "c": 3.071}, "sites": [["Ti", "2a", 0, 0, 0], ["Sn", "2c", 0.5, 0, 0.5], ["O", "4g", 0.2969, 0, 0], ["O", "4j", 0, 0.1871, 0.5]], "relaxed_in": "r²SCAN", "starting_structure": "a calculated one from the Materials Project"}, "ground_state": {"method": "r²SCAN", "program": "dft", "energy_above_hull_meV_per_atom": 25, "band_gap_eV": 2.21, "band_gap_with_spin_orbit_eV": 2.21, "magnetic_order": "none"}, "run_times": {"this_property": ["HSE06 single point, 2 runs (6 atoms): 6 s (54 k-points) and 10 s (128 k-points) on 16 vCPUs.", "HSE06+SOC single point (6 atoms, 54 k-points): 32 s on 16 vCPUs (AMD EPYC).", "Together these used 13 vCPU-minutes."]}}